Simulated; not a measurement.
{"series": "On fluorinated α-Al₂O₃(0001), with 10.2 F per nm², one Al atom takes one I after another", "what_changes": "their number", "about": "These values are gathered from the members' own records, and the series may have further members that aren't given here. A pair of members is compared in the methods that have both. The methods disagree on it if two put it in opposite orders, each by more than any stated margin, and it's otherwise too close to tell if one is within that margin. Signs are counted likewise. A percentage is null where the mean size is within the margin. Agreement between methods doesn't show that they're right.", "quantities": [{"quantity": "the energy to take up the last ligand from its acid, in eV", "methods_and_checks": ["A model of a step in thermal atomic layer etching. Materials and reagents are varied systematically, so this pair needn't be a known or workable etch. Each value is the energy of its equation's right side less the left, so a large positive one is a very unfavourable step. What isn't in square brackets is a gas. Each gas is the one written molecule, though some would condense or form dimers, as those of Al and Ga do strongly. Plane-wave PAW DFT, with no zero-point terms. Learned potentials proposed the structures, r²SCAN+rVV10 converged them, and any other method is a single point on those. RPBE has no dispersion term, so can put a state that dispersion binds, as it does a large adsorbed molecule, far too high. This sort missed our check against the temperatures at which chlorosilanes and TiCl₄ begin to etch fluoride powders, which tests only an order. Over 17 cases, the energy of an atom's whole removal from one flat face in r²SCAN+rVV10 put 28 of 38 like pairs (74%) in the measured order, where the mark was 75% and chance gives 50%. Those cases rest on seven slabs, and no other ligand or sort of surface was tested. With two or more ligands on the atom, one search alone can miss a far lower form. "], "members": [{"member": "1", "note": "[surface] + HI → [Al with 1 I] + HF. It starts from a rebuilt surface, 0.97 eV below the prepared one in r²SCAN+rVV10, in which the Al atom has moved 5.5 Å and has 3 F and 3 O as neighbours. Its own record lists a doubt.", "r²SCAN+rVV10": 0.21, "HSE06-D3(BJ)": -0.1, "rev-vdW-DF2": 0.17, "RPBE": 0.18, "ωB97M-V": 0.19}, {"member": "2", "note": "[Al with 1 I] + HI → [Al with 2 I] + HF. It starts from a rebuilt surface, 0.97 eV below the prepared one in r²SCAN+rVV10, in which the Al atom has moved 5.5 Å and has 3 F and 3 O as neighbours. Its own record lists a doubt.", "r²SCAN+rVV10": 0.7, "HSE06-D3(BJ)": 0.35, "rev-vdW-DF2": 0.64, "RPBE": 0.74, "ωB97M-V": 0.63}, {"member": "3", "note": "[Al with 2 I] + HI → [Al with 3 I] + HF. It starts from a rebuilt surface, 0.97 eV below the prepared one in r²SCAN+rVV10, in which the Al atom has moved 5.5 Å and has 3 F and 3 O as neighbours. With 3 I, 1 of the surface's own F has gone to a new site, and that state's energy includes this, on which the methods can differ much. With 3 I, a ligand is mainly bonded to a neighbouring Al atom. By a learned potential, the surface with 3 I on its Al atom and 3 F fewer is metastable by about 0.4 eV. Its own record lists a doubt.", "r²SCAN+rVV10": 0.92, "HSE06-D3(BJ)": 0.57, "rev-vdW-DF2": 0.84, "RPBE": 0.92, "ωB97M-V": 0.82}], "agreement": {"margin": 0.03, "all methods but RPBE": {"on_each_member's_sign": {"agree": 2, "disagree": 1}, "on_each_pair's_order": {"agree": 3, "disagree": 0}}, "all methods": {"on_each_member's_sign": {"agree": 2, "disagree": 1}, "on_each_pair's_order": {"agree": 3, "disagree": 0}}, "HSE06-D3(BJ) against r²SCAN+rVV10": {"on_each_member's_sign": {"agree": 2, "disagree": 1}, "on_each_pair's_order": {"agree": 3, "disagree": 0}, "mean_difference": -0.337, "mean_absolute_difference_as_percent_of_the_mean_size": 55.2, "mean_absolute_difference_in_changes_between_members_as_percent_of_their_mean_size": 5.6}, "rev-vdW-DF2 against r²SCAN+rVV10": {"on_each_member's_sign": {"agree": 3, "disagree": 0}, "on_each_pair's_order": {"agree": 3, "disagree": 0}, "mean_difference": -0.06, "mean_absolute_difference_as_percent_of_the_mean_size": 9.8, "mean_absolute_difference_in_changes_between_members_as_percent_of_their_mean_size": 5.6}, "ωB97M-V against r²SCAN+rVV10": {"on_each_member's_sign": {"agree": 3, "disagree": 0}, "on_each_pair's_order": {"agree": 3, "disagree": 0}, "mean_difference": -0.0633, "mean_absolute_difference_as_percent_of_the_mean_size": 10.4, "mean_absolute_difference_in_changes_between_members_as_percent_of_their_mean_size": 11.3}, "RPBE against r²SCAN+rVV10": {"on_each_member's_sign": {"agree": 3, "disagree": 0}, "on_each_pair's_order": {"agree": 3, "disagree": 0}, "mean_difference": 0.00333, "mean_absolute_difference_as_percent_of_the_mean_size": 3.8, "mean_absolute_difference_in_changes_between_members_as_percent_of_their_mean_size": 9.9}}}, {"quantity": "the energy for the atom to leave with its ligands, in eV", "methods_and_checks": ["A model of a step in thermal atomic layer etching. Materials and reagents are varied systematically, so this pair needn't be a known or workable etch. Each value is the energy of its equation's right side less the left, so a large positive one is a very unfavourable step. What isn't in square brackets is a gas. Each gas is the one written molecule, though some would condense or form dimers, as those of Al and Ga do strongly. Plane-wave PAW DFT, with no zero-point terms. Learned potentials proposed the structures, r²SCAN+rVV10 converged them, and any other method is a single point on those. RPBE has no dispersion term, so can put a state that dispersion binds, as it does a large adsorbed molecule, far too high. This sort missed our check against the temperatures at which chlorosilanes and TiCl₄ begin to etch fluoride powders, which tests only an order. Over 17 cases, the energy of an atom's whole removal from one flat face in r²SCAN+rVV10 put 28 of 38 like pairs (74%) in the measured order, where the mark was 75% and chance gives 50%. Those cases rest on seven slabs, and no other ligand or sort of surface was tested. With two or more ligands on the atom, one search alone can miss a far lower form. "], "members": [{"member": "1", "note": "[Al with 1 I] → [vacancy] + AlF₂I. It starts from a rebuilt surface, 0.97 eV below the prepared one in r²SCAN+rVV10, in which the Al atom has moved 5.5 Å and has 3 F and 3 O as neighbours. Its own record lists a doubt.", "r²SCAN+rVV10": 4.57, "HSE06-D3(BJ)": 4.61, "rev-vdW-DF2": 4.06, "RPBE": 2.95, "ωB97M-V": 4.43}, {"member": "2", "note": "[Al with 2 I] → [vacancy] + AlFI₂. It starts from a rebuilt surface, 0.97 eV below the prepared one in r²SCAN+rVV10, in which the Al atom has moved 5.5 Å and has 3 F and 3 O as neighbours. Its own record lists a doubt.", "r²SCAN+rVV10": 4.18, "HSE06-D3(BJ)": 4.45, "rev-vdW-DF2": 3.76, "RPBE": 2.49, "ωB97M-V": 4.13}, {"member": "3", "note": "[Al with 3 I] → [vacancy] + AlI₃. It starts from a rebuilt surface, 0.97 eV below the prepared one in r²SCAN+rVV10, in which the Al atom has moved 5.5 Å and has 3 F and 3 O as neighbours. With 3 I, 1 of the surface's own F has gone to a new site, and that state's energy includes this, on which the methods can differ much. With 3 I, a ligand is mainly bonded to a neighbouring Al atom. By a learned potential, the surface with 3 I on its Al atom and 3 F fewer is metastable by about 0.4 eV. Its own record lists a doubt.", "r²SCAN+rVV10": 3.58, "HSE06-D3(BJ)": 4.03, "rev-vdW-DF2": 3.25, "RPBE": 1.85, "ωB97M-V": 3.63}], "agreement": {"margin": 0.03, "all methods but RPBE": {"on_each_member's_sign": {"agree": 3, "disagree": 0}, "on_each_pair's_order": {"agree": 3, "disagree": 0}}, "all methods": {"on_each_member's_sign": {"agree": 3, "disagree": 0}, "on_each_pair's_order": {"agree": 3, "disagree": 0}}, "HSE06-D3(BJ) against r²SCAN+rVV10": {"on_each_member's_sign": {"agree": 3, "disagree": 0}, "on_each_pair's_order": {"agree": 3, "disagree": 0}, "mean_difference": 0.253, "mean_absolute_difference_as_percent_of_the_mean_size": 6.2, "mean_absolute_difference_in_changes_between_members_as_percent_of_their_mean_size": 41.4}, "rev-vdW-DF2 against r²SCAN+rVV10": {"on_each_member's_sign": {"agree": 3, "disagree": 0}, "on_each_pair's_order": {"agree": 3, "disagree": 0}, "mean_difference": -0.42, "mean_absolute_difference_as_percent_of_the_mean_size": 10.2, "mean_absolute_difference_in_changes_between_members_as_percent_of_their_mean_size": 18.2}, "ωB97M-V against r²SCAN+rVV10": {"on_each_member's_sign": {"agree": 3, "disagree": 0}, "on_each_pair's_order": {"agree": 3, "disagree": 0}, "mean_difference": -0.0467, "mean_absolute_difference_as_percent_of_the_mean_size": 1.9, "mean_absolute_difference_in_changes_between_members_as_percent_of_their_mean_size": 19.2}, "RPBE against r²SCAN+rVV10": {"on_each_member's_sign": {"agree": 3, "disagree": 0}, "on_each_pair's_order": {"agree": 3, "disagree": 0}, "mean_difference": -1.68, "mean_absolute_difference_as_percent_of_the_mean_size": 40.9, "mean_absolute_difference_in_changes_between_members_as_percent_of_their_mean_size": 11.1}}}, {"quantity": "the energy of the whole removal from this site, in eV", "methods_and_checks": ["A model of a step in thermal atomic layer etching. Materials and reagents are varied systematically, so this pair needn't be a known or workable etch. Each value is the energy of its equation's right side less the left, so a large positive one is a very unfavourable step. What isn't in square brackets is a gas. Each gas is the one written molecule, though some would condense or form dimers, as those of Al and Ga do strongly. Plane-wave PAW DFT, with no zero-point terms. Learned potentials proposed the structures, r²SCAN+rVV10 converged them, and any other method is a single point on those. RPBE has no dispersion term, so can put a state that dispersion binds, as it does a large adsorbed molecule, far too high. This sort missed our check against the temperatures at which chlorosilanes and TiCl₄ begin to etch fluoride powders, which tests only an order. Over 17 cases, the energy of an atom's whole removal from one flat face in r²SCAN+rVV10 put 28 of 38 like pairs (74%) in the measured order, where the mark was 75% and chance gives 50%. Those cases rest on seven slabs, and no other ligand or sort of surface was tested. With two or more ligands on the atom, one search alone can miss a far lower form. "], "members": [{"member": "1", "note": "[surface] + HI → [vacancy] + AlF₂I + HF. It starts from a rebuilt surface, 0.97 eV below the prepared one in r²SCAN+rVV10, in which the Al atom has moved 5.5 Å and has 3 F and 3 O as neighbours. Its own record lists a doubt.", "r²SCAN+rVV10": 4.77, "HSE06-D3(BJ)": 4.5, "rev-vdW-DF2": 4.23, "RPBE": 3.13, "ωB97M-V": 4.62}, {"member": "2", "note": "[surface] + 2 HI → [vacancy] + AlFI₂ + 2 HF. It starts from a rebuilt surface, 0.97 eV below the prepared one in r²SCAN+rVV10, in which the Al atom has moved 5.5 Å and has 3 F and 3 O as neighbours. Its own record lists a doubt.", "r²SCAN+rVV10": 5.1, "HSE06-D3(BJ)": 4.7, "rev-vdW-DF2": 4.57, "RPBE": 3.41, "ωB97M-V": 4.95}, {"member": "3", "note": "[surface] + 3 HI → [vacancy] + AlI₃ + 3 HF. It starts from a rebuilt surface, 0.97 eV below the prepared one in r²SCAN+rVV10, in which the Al atom has moved 5.5 Å and has 3 F and 3 O as neighbours. Its own record lists a doubt.", "r²SCAN+rVV10": 5.41, "HSE06-D3(BJ)": 4.85, "rev-vdW-DF2": 4.9, "RPBE": 3.69, "ωB97M-V": 5.27}], "agreement": {"margin": 0.03, "all methods but RPBE": {"on_each_member's_sign": {"agree": 3, "disagree": 0}, "on_each_pair's_order": {"agree": 3, "disagree": 0}}, "all methods": {"on_each_member's_sign": {"agree": 3, "disagree": 0}, "on_each_pair's_order": {"agree": 3, "disagree": 0}}, "HSE06-D3(BJ) against r²SCAN+rVV10": {"on_each_member's_sign": {"agree": 3, "disagree": 0}, "on_each_pair's_order": {"agree": 3, "disagree": 0}, "mean_difference": -0.41, "mean_absolute_difference_as_percent_of_the_mean_size": 8.0, "mean_absolute_difference_in_changes_between_members_as_percent_of_their_mean_size": 45.3}, "rev-vdW-DF2 against r²SCAN+rVV10": {"on_each_member's_sign": {"agree": 3, "disagree": 0}, "on_each_pair's_order": {"agree": 3, "disagree": 0}, "mean_difference": -0.527, "mean_absolute_difference_as_percent_of_the_mean_size": 10.3, "mean_absolute_difference_in_changes_between_members_as_percent_of_their_mean_size": 4.7}, "ωB97M-V against r²SCAN+rVV10": {"on_each_member's_sign": {"agree": 3, "disagree": 0}, "on_each_pair's_order": {"agree": 3, "disagree": 0}, "mean_difference": -0.147, "mean_absolute_difference_as_percent_of_the_mean_size": 2.9, "mean_absolute_difference_in_changes_between_members_as_percent_of_their_mean_size": 1.6}, "RPBE against r²SCAN+rVV10": {"on_each_member's_sign": {"agree": 3, "disagree": 0}, "on_each_pair's_order": {"agree": 3, "disagree": 0}, "mean_difference": -1.68, "mean_absolute_difference_as_percent_of_the_mean_size": 33.0, "mean_absolute_difference_in_changes_between_members_as_percent_of_their_mean_size": 12.5}}}, {"quantity": "the energy to take up the last ligand from another reagent, in eV", "methods_and_checks": ["A model of a step in thermal atomic layer etching. Materials and reagents are varied systematically, so this pair needn't be a known or workable etch. Each value is the energy of its equation's right side less the left, so a large positive one is a very unfavourable step. What isn't in square brackets is a gas. Each gas is the one written molecule, though some would condense or form dimers, as those of Al and Ga do strongly. Plane-wave PAW DFT, with no zero-point terms. Learned potentials proposed the structures, r²SCAN+rVV10 converged them, and any other method is a single point on those. RPBE has no dispersion term, so can put a state that dispersion binds, as it does a large adsorbed molecule, far too high. This sort missed our check against the temperatures at which chlorosilanes and TiCl₄ begin to etch fluoride powders, which tests only an order. Over 17 cases, the energy of an atom's whole removal from one flat face in r²SCAN+rVV10 put 28 of 38 like pairs (74%) in the measured order, where the mark was 75% and chance gives 50%. Those cases rest on seven slabs, and no other ligand or sort of surface was tested. With two or more ligands on the atom, one search alone can miss a far lower form. "], "members": [{"member": "1", "note": "[surface] + SiI₄ → [Al with 1 I] + SiFI₃. It starts from a rebuilt surface, 0.97 eV below the prepared one in r²SCAN+rVV10, in which the Al atom has moved 5.5 Å and has 3 F and 3 O as neighbours. Its own record lists a doubt.", "r²SCAN+rVV10": -0.36, "HSE06-D3(BJ)": -0.48, "rev-vdW-DF2": -0.33, "RPBE": -0.3, "ωB97M-V": -0.38}, {"member": "2", "note": "[Al with 1 I] + SiI₄ → [Al with 2 I] + SiFI₃. It starts from a rebuilt surface, 0.97 eV below the prepared one in r²SCAN+rVV10, in which the Al atom has moved 5.5 Å and has 3 F and 3 O as neighbours. Its own record lists a doubt.", "r²SCAN+rVV10": 0.13, "HSE06-D3(BJ)": -0.03, "rev-vdW-DF2": 0.14, "RPBE": 0.26, "ωB97M-V": 0.05}, {"member": "3", "note": "[Al with 2 I] + SiI₄ → [Al with 3 I] + SiFI₃. It starts from a rebuilt surface, 0.97 eV below the prepared one in r²SCAN+rVV10, in which the Al atom has moved 5.5 Å and has 3 F and 3 O as neighbours. With 3 I, 1 of the surface's own F has gone to a new site, and that state's energy includes this, on which the methods can differ much. With 3 I, a ligand is mainly bonded to a neighbouring Al atom. By a learned potential, the surface with 3 I on its Al atom and 3 F fewer is metastable by about 0.4 eV. Its own record lists a doubt.", "r²SCAN+rVV10": 0.35, "HSE06-D3(BJ)": 0.19, "rev-vdW-DF2": 0.33, "RPBE": 0.43, "ωB97M-V": 0.24}], "agreement": {"margin": 0.03, "all methods but RPBE": {"on_each_member's_sign": {"agree": 2, "disagree": 0, "too_close_to_tell": 1}, "on_each_pair's_order": {"agree": 3, "disagree": 0}}, "all methods": {"on_each_member's_sign": {"agree": 2, "disagree": 0, "too_close_to_tell": 1}, "on_each_pair's_order": {"agree": 3, "disagree": 0}}, "HSE06-D3(BJ) against r²SCAN+rVV10": {"on_each_member's_sign": {"agree": 2, "disagree": 0, "too_close_to_tell": 1}, "on_each_pair's_order": {"agree": 3, "disagree": 0}, "mean_difference": -0.147, "mean_absolute_difference_as_percent_of_the_mean_size": 52.4, "mean_absolute_difference_in_changes_between_members_as_percent_of_their_mean_size": 5.6}, "rev-vdW-DF2 against r²SCAN+rVV10": {"on_each_member's_sign": {"agree": 3, "disagree": 0}, "on_each_pair's_order": {"agree": 3, "disagree": 0}, "mean_difference": 0.00667, "mean_absolute_difference_as_percent_of_the_mean_size": 7.1, "mean_absolute_difference_in_changes_between_members_as_percent_of_their_mean_size": 7.0}, "ωB97M-V against r²SCAN+rVV10": {"on_each_member's_sign": {"agree": 3, "disagree": 0}, "on_each_pair's_order": {"agree": 3, "disagree": 0}, "mean_difference": -0.07, "mean_absolute_difference_as_percent_of_the_mean_size": 25.0, "mean_absolute_difference_in_changes_between_members_as_percent_of_their_mean_size": 12.7}, "RPBE against r²SCAN+rVV10": {"on_each_member's_sign": {"agree": 3, "disagree": 0}, "on_each_pair's_order": {"agree": 3, "disagree": 0}, "mean_difference": 0.09, "mean_absolute_difference_as_percent_of_the_mean_size": 32.1, "mean_absolute_difference_in_changes_between_members_as_percent_of_their_mean_size": 9.9}}}, {"quantity": "the energy of the whole removal from this site by that reagent, in eV", "methods_and_checks": ["A model of a step in thermal atomic layer etching. Materials and reagents are varied systematically, so this pair needn't be a known or workable etch. Each value is the energy of its equation's right side less the left, so a large positive one is a very unfavourable step. What isn't in square brackets is a gas. Each gas is the one written molecule, though some would condense or form dimers, as those of Al and Ga do strongly. Plane-wave PAW DFT, with no zero-point terms. Learned potentials proposed the structures, r²SCAN+rVV10 converged them, and any other method is a single point on those. RPBE has no dispersion term, so can put a state that dispersion binds, as it does a large adsorbed molecule, far too high. This sort missed our check against the temperatures at which chlorosilanes and TiCl₄ begin to etch fluoride powders, which tests only an order. Over 17 cases, the energy of an atom's whole removal from one flat face in r²SCAN+rVV10 put 28 of 38 like pairs (74%) in the measured order, where the mark was 75% and chance gives 50%. Those cases rest on seven slabs, and no other ligand or sort of surface was tested. With two or more ligands on the atom, one search alone can miss a far lower form. "], "members": [{"member": "1", "note": "[surface] + SiI₄ → [vacancy] + AlF₂I + SiFI₃. It starts from a rebuilt surface, 0.97 eV below the prepared one in r²SCAN+rVV10, in which the Al atom has moved 5.5 Å and has 3 F and 3 O as neighbours. Its own record lists a doubt.", "r²SCAN+rVV10": 4.2, "HSE06-D3(BJ)": 4.13, "rev-vdW-DF2": 3.73, "RPBE": 2.65, "ωB97M-V": 4.05}, {"member": "2", "note": "[surface] + 2 SiI₄ → [vacancy] + AlFI₂ + 2 SiFI₃. It starts from a rebuilt surface, 0.97 eV below the prepared one in r²SCAN+rVV10, in which the Al atom has moved 5.5 Å and has 3 F and 3 O as neighbours. Its own record lists a doubt.", "r²SCAN+rVV10": 3.95, "HSE06-D3(BJ)": 3.95, "rev-vdW-DF2": 3.57, "RPBE": 2.45, "ωB97M-V": 3.8}, {"member": "3", "note": "[surface] + 3 SiI₄ → [vacancy] + AlI₃ + 3 SiFI₃. It starts from a rebuilt surface, 0.97 eV below the prepared one in r²SCAN+rVV10, in which the Al atom has moved 5.5 Å and has 3 F and 3 O as neighbours. Its own record lists a doubt.", "r²SCAN+rVV10": 3.7, "HSE06-D3(BJ)": 3.73, "rev-vdW-DF2": 3.4, "RPBE": 2.24, "ωB97M-V": 3.54}], "agreement": {"margin": 0.03, "all methods but RPBE": {"on_each_member's_sign": {"agree": 3, "disagree": 0}, "on_each_pair's_order": {"agree": 3, "disagree": 0}}, "all methods": {"on_each_member's_sign": {"agree": 3, "disagree": 0}, "on_each_pair's_order": {"agree": 3, "disagree": 0}}, "HSE06-D3(BJ) against r²SCAN+rVV10": {"on_each_member's_sign": {"agree": 3, "disagree": 0}, "on_each_pair's_order": {"agree": 3, "disagree": 0}, "mean_difference": -0.0133, "mean_absolute_difference_as_percent_of_the_mean_size": 0.8, "mean_absolute_difference_in_changes_between_members_as_percent_of_their_mean_size": 20.0}, "rev-vdW-DF2 against r²SCAN+rVV10": {"on_each_member's_sign": {"agree": 3, "disagree": 0}, "on_each_pair's_order": {"agree": 3, "disagree": 0}, "mean_difference": -0.383, "mean_absolute_difference_as_percent_of_the_mean_size": 9.7, "mean_absolute_difference_in_changes_between_members_as_percent_of_their_mean_size": 34.0}, "ωB97M-V against r²SCAN+rVV10": {"on_each_member's_sign": {"agree": 3, "disagree": 0}, "on_each_pair's_order": {"agree": 3, "disagree": 0}, "mean_difference": -0.153, "mean_absolute_difference_as_percent_of_the_mean_size": 3.9, "mean_absolute_difference_in_changes_between_members_as_percent_of_their_mean_size": 2.0}, "RPBE against r²SCAN+rVV10": {"on_each_member's_sign": {"agree": 3, "disagree": 0}, "on_each_pair's_order": {"agree": 3, "disagree": 0}, "mean_difference": -1.5, "mean_absolute_difference_as_percent_of_the_mean_size": 38.1, "mean_absolute_difference_in_changes_between_members_as_percent_of_their_mean_size": 18.0}}}]}